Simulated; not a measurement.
{"formula": "TiMnCoPt", "space_group": "Pmmm", "property": "relaxed structure and formation energy", "method": {"name": "r²SCAN", "program": "dft", "known_error": "On magnetic metals in our tests, it missed measured formation enthalpies by 0.08 eV per atom and volumes by 2% on average. Its competing phases and elements may have used any of our builds. Put on one zero, their energies agreed within 0.13 meV per atom in nine of ten, but about one magnetic run in fifty ended in another state."}, "notes": ["A learned potential took the relaxation's first steps, and DFT finished it. No distortion of lower symmetry was looked for, except any that an order of spins or orbitals brings, so the crystal may be unstable against one.", "The values with spin–orbit coupling rest on a further run, with no atom moved and the spins started along c. All the others leave it out.", "The hull is built from a list of measured and predicted phases of these elements, in the same method. Most of those were relaxed by a learned potential and then loosely by DFT, which in a few left the potential's cell as it was.", "In our tests the cohesive energies of 22 transition metals missed by 0.4 eV per atom on average, and a compound carries its elements' errors in proportion.", "The states at the Fermi level are averaged over about 0.1 eV.", "Our list of phases has no other structure of this formula, so none was compared.", "r²SCAN puts the magnetic metals Cr, Fe and Co too low in energy beside many of their compounds, so one that has been made can seem unstable, most of all where that element is among its competing phases. In our tests, the formation energies of CoSb, Co₂P, Zr₂Co, HfCo₂, FeGe, FeSi and Cr₃Si lay about 0.1 to 0.2 eV per atom above measured ones, but those of Pt's alloys with Cr or Fe (CrPt₃, FePt, FePt₃ and Fe₃Pt) lay about as far below.", "r²SCAN can give a metal moments that are too large, or that the real one lacks, and can choose the wrong order."], "structure": {"cell": {"a": 3.459, "b": 4.019, "c": 4.005}, "sites": [["Ti", "1a", 0, 0, 0], ["Mn", "1g", 0, 0.5, 0.5], ["Co", "1f", 0.5, 0.5, 0], ["Pt", "1d", 0.5, 0, 0.5]], "relaxed_in": "r²SCAN", "before_relaxation": {"source": "a calculated one from the Open Quantum Materials Database", "space_group": "Pmmm", "cell": {"a": 3.588, "b": 3.855, "c": 3.927}, "sites": [["Ti", "1a", 0, 0, 0], ["Mn", "1g", 0, 0.5, 0.5], ["Co", "1f", 0.5, 0.5, 0], ["Pt", "1d", 0.5, 0, 0.5]]}}, "values": {"formation_energy_eV_per_atom": -0.578, "energy_above_hull_meV_per_atom": 52, "cohesive_energy_eV_per_atom": 5.16, "band_gap_eV": 0.0, "states_at_fermi_level_per_eV_per_atom": 0.51, "unenhanced_sommerfeld_coefficient_mJ_per_K2_per_mol_of_atoms": 1.19, "density_g_per_cm3": 10.64, "volume_Å3_per_atom": 13.92, "magnetic_order": "ferrimagnetic", "kind_of_order_is_decided_in_this_method": true, "net_moment_μB_per_formula_unit": 4.14, "formation_energy_with_spin_orbit_eV_per_atom": -0.576, "band_gap_with_spin_orbit_eV": 0.0, "states_at_fermi_level_with_spin_orbit_per_eV_per_atom": 0.5, "dimensions_of_bonding": 3, "is_polar": false, "nearest_neighbours_Å": {"Mn–Co": 2.65, "Ti–Pt": 2.65}, "neighbours": {"Ti": "4 Pt at 2.65 Å, 4 Co at 2.65 Å and 4 Mn at 2.84 Å [cuboctahedron]", "Mn": "4 Co at 2.65 Å, 4 Pt at 2.65 Å and 4 Ti at 2.84 Å [cuboctahedron]", "Co": "4 Mn at 2.65 Å, 4 Ti at 2.65 Å and 4 Pt at 2.84 Å [cuboctahedron]", "Pt": "4 Ti at 2.65 Å, 4 Mn at 2.65 Å and 4 Co at 2.84 Å [cuboctahedron]"}, "shortest_distances_of_other_pairs_Å": {"Ti–Ti": 3.46, "Mn–Mn": 3.46, "Co–Co": 3.46, "Pt–Pt": 3.46}, "lowest_mixture_of_other_formulas": [{"formula": "TiMnCo2", "space_group": "Fm-3m", "share_of_atoms": 0.5, "formation_energy_eV_per_atom": -0.378, "structure_is_from": "the Materials Project"}, {"formula": "MnPt", "space_group": "P4/mmm", "share_of_atoms": 0.25, "formation_energy_eV_per_atom": -0.76, "structure_is_from": "the Materials Project"}, {"formula": "TiPt", "space_group": "P2_1/m", "share_of_atoms": 0.25, "formation_energy_eV_per_atom": -1.005, "structure_is_by_analogy": true}], "energy_above_that_mixture_meV_per_atom": 52}, "notes_on_the_results": {"notes": ["The formation energy is relative to ω-Ti (lower in r²SCAN than its usual form), antiferromagnetic δ-Mn (lower in r²SCAN than its usual form), ferromagnetic fcc Co (lower in r²SCAN than its usual form) and fcc Pt."]}, "run_times": {"relaxation_and_ground_state": ["The learned potential PET-OMat, first guess at the structure, which DFT may not use (4 atoms): 8 s on 4 vCPUs (AMD EPYC).", "r²SCAN single point, 2 runs (4 atoms, spin-polarised): 13 s (180 k-points) and 20 s (504 k-points, light settings) on 4 vCPUs (AMD EPYC).", "r²SCAN relaxation, 10 runs (spin-polarised): from 10 s (8 atoms, 336 k-points, 2 steps) to 53 s (16 atoms, 396 k-points, 4 steps) on 16 vCPUs (AMD EPYC), summing to 4.2 min.", "r²SCAN single point, 14 runs (spin-polarised): from 8 s (8 atoms, 80 k-points) to 21 s (8 atoms, 288 k-points, light settings) on 4 vCPUs (AMD EPYC), summing to 3.3 min.", "r²SCAN single point, 3 runs (spin-polarised): from 14 s (16 atoms, 160 k-points, light settings) to 33 s (16 atoms, 396 k-points) on 16 vCPUs (AMD EPYC), summing to 67 s.", "r²SCAN single point with band energies (4 atoms, 3,696 k-points, bands at 584 k-points, spin-polarised): 16 s on 16 vCPUs (AMD EPYC).", "r²SCAN single point with density of states (4 atoms, 2,662 k-points, spin-polarised): 18 s on 16 vCPUs (AMD EPYC).", "r²SCAN+SOC single point with density of states (4 atoms, 2,662 k-points): 37 s on 16 vCPUs (AMD EPYC).", "Together these used 2.0 vCPU-hours."]}}